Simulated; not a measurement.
{"formula": "C9H3N3", "space_group": "P2_1", "property": "effective masses", "method": {"name": "r²SCAN+rVV10 without spin–orbit coupling or phonons, as the bare bands' conductivity masses, averaged over each edge's carriers at 300 K", "program": "The DFT code and BoltzTraP2 26.3.1"}, "notes": ["A carrier's mass is the harmonic mean over directions.", "The distance to the next band is the least at one k-point, among the states within 0.1 eV of the edge.", "Coordinates of k are in the reciprocal axes of the conventional cell.", "The remaining notes are on the crystal's structure and ground state.", "In a crystal of molecules, the gap in r²SCAN+rVV10 was typically 35 to 45% narrower than by G₀W₀ in our tests."], "caution": "Some of these results are doubtful; see the notes after them.", "structure": {"cell": {"a": 3.793, "b": 7.683, "c": 13.15, "beta": 90.04}, "sites": [["C", "2a", 0.0307, 0, 0.339], ["C", "2a", 0.0795, 0.7221, 0.2515], ["C", "2a", 0.0957, 0.2936, 0.832], ["C", "2a", 0.1407, 0.8267, 0.3365], ["C", "2a", 0.1718, 0.1879, 0.9182], ["C", "2a", 0.1441, 0.5682, 0.7456], ["C", "2a", 0.208, 0.4666, 0.8316], ["C", "2a", 0.2716, 0.7425, 0.7438], ["C", "2a", 0.3164, 0.7539, 0.4223], ["H", "2a", 0.0823, 0.0798, 0.405], ["H", "2a", 0.1687, 0.5885, 0.2505], ["H", "2a", 0.348, 0.5199, 0.8963], ["N", "2a", 0.2422, 0.1026, 0.9877], ["N", "2a", 0.3859, 0.8819, 0.7432], ["N", "2a", 0.4601, 0.6936, 0.4914]], "relaxed_in": "r²SCAN+rVV10", "starting_structure": "a measured one from the Crystallography Open Database"}, "values": {"electron_mass_mₑ": 2.3, "electron_masses_by_direction_mₑ": {"along b": 1.9, "along c": 2.0, "along a": 3.2}, "electron_density_of_states_mass_mₑ": 3.1, "effective_density_of_conduction_states_at_300_K_per_cm3": 1.3e+20, "conduction_bottom_at": "zone-boundary point k = (0.5, 0, 0)", "distance_to_the_next_conduction_band_eV": 0.01, "hole_mass_mₑ": 4.8, "hole_masses_by_direction_mₑ": {"at 2° from a": 3.4, "along b": 4.5, "at 2° from the normal to the ab plane": 9.6}, "hole_density_of_states_mass_mₑ": 6.6, "effective_density_of_valence_states_at_300_K_per_cm3": 4.3e+20, "valence_top_at": "Γ", "distance_to_the_next_valence_band_eV": 0.0}, "ground_state": {"method": "r²SCAN+rVV10", "program": "dft", "energy_above_hull_meV_per_atom": 385, "magnetic_order": "none"}, "notes_on_the_results": {"on_the_method": {"known_error": "We have no test on crystals of molecules or on bands as narrow as its holes', whose masses depend strongly on the functional, and whose real carriers often hop as small polarons."}}, "run_times": {"this_property": ["r²SCAN+rVV10 single point with band energies, 5 runs (30 atoms, 24 k-points): from 13 s (bands at 46 k-points) to 41 s (bands at 320 k-points) on 16 vCPUs (AMD EPYC), summing to 2.4 min.", "BoltzTraP2, band interpolation and Boltzmann transport (30 atoms, 8 bands, 554 irreducible k-points): 6 s on 4 vCPUs (AMD EPYC).", "Together these used 39 vCPU-minutes."]}}